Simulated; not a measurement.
{"material": "amorphous Si₆₀Al₄₀ oxide", "family": "silicate glasses and oxynitrides", "design": {"base": "Si", "second": "Al", "second_percent": 40, "third": null, "third_percent": 0, "fourth": null, "fourth_percent": 0, "nitrogen": 0}, "nominal_atomic_percent": {"Al": 14.29, "O": 64.29, "Si": 21.43}, "method": "One cell of this glass, which learned potentials quenched from the melt and DFT then relaxed. One cell's values scatter about the glass's. Springs kept the hot anions from pairing. So fast a quench leaves more disorder than a real glass has, and the composition may really crystallise or unmix. VASP then calculated the cells in r²SCAN+rVV10 at one k-point, without spin. A cell counts as relaxed if no force is over 0.15 eV/Å. A learned potential proposes how the ions follow a strain or a field, and directions in which it slides are pinned. That can leave one cell's modulus a fifth too high. The moduli are Voigt's averages, an upper bound. Neighbours are counted within 1.32 times the cation's usual distance to its three nearest anions, and their means are over the cations. The mean bond length averages each kind of bond's median. The formation energy is from the elements' crystals and molecules, whose runs had their own cutoff and k-meshes, with no correction. The electrons' responses are plain r²SCAN's. The spectrum is of independent electrons on a finer mesh, with the empty bands raised by HSE06's shift. Tauc's line is fitted where α is 30,000 to 200,000 per cm, and no gap is given where it ends well below the cells' lowest transitions. The index is at 633 nm, from ε∞ in a finite field, with that spectrum's dispersion.", "check_against_measurements": {"summary": "Against measurements on dense films and bulk glasses of oxides and oxynitrides, this method's mean error, and its root-mean-square error in a change, were: density 1% low and 5% (45 cases); Young's modulus 18% low and 21% (29 cases); index 1% high and 3% (34 cases); dielectric constant κ 3% low and 37% (76 cases); Tauc gap 13% low and 23% (31 cases, and 1 with no value). Over amorphous materials of all sorts, they were 1% high and 2% for 50 bond lengths, and 1% high and 13% for 53 coordination numbers. No formation energy or thermal conductivity was compared.", "properties": {"density": {"bar": "met", "least_change_taken_as_resolved": "12%"}, "Young's modulus": {"bar": "missed, with an error in a change of 21% (23% among films), against a bar of 11% and 64% for predicting no change", "least_change_taken_as_resolved": "26%"}, "refractive index": {"bar": "missed, with an error in a change of 4.1% among films, against a bar of 3.5% and 19% for predicting no change", "least_change_taken_as_resolved": "7%"}, "dielectric constant κ": {"bar": "missed, with an error in a change of 37% (45% among films), against a bar of 15% and 90% for predicting no change", "least_change_taken_as_resolved": "57%"}, "Tauc gap": {"bar": "missed, with an error in a change of 23%, against a bar of 9% and 39% for predicting no change", "least_change_taken_as_resolved": "26%"}, "mean bond length": {"bar": "missed, with an error in a change of 2.7% among films, against a bar of 2% and 22% for predicting no change", "least_change_taken_as_resolved": "4%"}, "mean coordination number": {"bar": "missed, with an error in a change of 13% (15% among films), against a bar of 10% and 69% for predicting no change", "least_change_taken_as_resolved": "17%"}}}, "atoms_in_the_cell": {"Al": 14, "O": 63, "Si": 21}, "density_g_per_cm3": 2.275, "youngs_modulus_gpa": 72.176, "mean_coordination": 4.057, "mean_bond_length_angstrom": 1.683, "formation_energy_ev_per_atom": -3.0, "static_dielectric_constant": 4.304, "refractive_index": 1.486, "tauc_gap_ev": 6.399, "bulk_modulus_gpa": 41.814, "shear_modulus_gpa": 29.768, "electronic_dielectric_constant": 2.183, "hse06_gap_between_levels_at_gamma_ev": 5.886, "failures": [], "structure_from_the_learned_potential": {"cubic_cell_side_angstrom": 11.283, "positions_angstrom": {"Al": [[3.799, 9.792, 9.95], [9.196, 6.156, 7.044], [8.0, 10.512, 2.495], [5.819, 0.849, 10.03], [2.871, 11.263, 1.394], [6.3, 1.493, 5.49], [1.495, 4.69, 4.254], [5.75, 9.772, 0.607], [1.188, 8.229, 8.704], [6.357, 2.728, 7.683], [4.292, 4.48, 3.175], [9.703, 3.722, 3.852], [10.967, 4.458, 1.473], [6.87, 4.612, 5.294]], "O": [[1.996, 6.291, 3.806], [2.337, 1.615, 1.231], [1.301, 3.974, 1.082], [4.136, 3.507, 1.513], [6.682, 8.891, 7.848], [2.762, 2.025, 7.692], [5.36, 4.518, 4.473], [2.242, 7.554, 1.367], [1.891, 8.809, 7.226], [7.758, 5.62, 6.347], [8.199, 8.793, 2.618], [9.102, 9.646, 10.892], [6.987, 1.408, 8.73], [6.043, 8.216, 1.319], [9.291, 3.872, 2.019], [0.533, 1.762, 6.625], [2.256, 8.84, 10.21], [9.363, 1.816, 7.612], [5.513, 2.224, 10.978], [1.588, 10.16, 1.118], [10.314, 5.087, 0.008], [10.997, 8.976, 9.165], [6.86, 10.954, 10.852], [7.652, 6.214, 2.099], [4.27, 8.289, 5.866], [7.412, 0.423, 6.259], [5.429, 10.06, 4.448], [9.076, 0.883, 10.027], [2.647, 3.631, 3.293], [4.344, 0.223, 9.075], [9.207, 7.246, 10.348], [9.052, 7.754, 7.665], [5.615, 1.355, 3.951], [10.034, 0.071, 5.81], [5.114, 1.622, 6.913], [5.345, 4.884, 10.9], [3.507, 10.796, 6.721], [6.649, 3.779, 1.616], [5.393, 8.967, 10.259], [4.149, 8.799, 8.338], [1.058, 6.504, 8.656], [8.335, 9.346, 5.786], [7.806, 5.096, 10.134], [11.219, 4.484, 3.365], [4.137, 10.619, 0.233], [6.968, 3.02, 6.084], [3.664, 8.353, 3.375], [8.03, 4.387, 3.922], [3.682, 11.226, 2.887], [11.28, 8.207, 0.313], [5.942, 4.123, 8.5], [8.659, 10.452, 8.175], [6.165, 7.582, 3.911], [9.909, 5.314, 8.676], [9.858, 2.628, 5.113], [5.862, 6.665, 9.024], [8.769, 0.246, 1.329], [10.829, 5.672, 6.499], [8.275, 0.078, 3.917], [0.912, 3.917, 8.157], [1.851, 3.902, 5.77], [4.115, 5.972, 2.353], [6.209, 10.778, 2.094]], "Si": [[6.267, 5.215, 9.611], [8.538, 11.115, 11.117], [1.516, 8.703, 0.504], [7.02, 7.707, 2.482], [2.482, 3.107, 1.709], [1.558, 2.942, 7.019], [10.274, 1.597, 6.259], [5.188, 11.222, 3.329], [0.197, 5.359, 7.963], [8.526, 10.902, 5.398], [5.654, 8.224, 8.846], [10.166, 8.54, 10.454], [5.45, 3.568, 0.529], [3.391, 9.165, 6.889], [3.847, 0.841, 7.573], [7.827, 4.632, 2.294], [2.97, 7.024, 2.732], [8.237, 9.071, 7.382], [4.915, 8.521, 4.378], [9.33, 5.665, 10.196], [8.543, 0.751, 8.494]]}}, "structure_relaxed_by_dft": {"cubic_cell_side_angstrom": 11.298, "positions_angstrom": {"Al": [[3.806, 9.806, 9.963], [9.208, 6.167, 7.061], [8.015, 10.528, 2.491], [5.824, 0.846, 10.047], [2.886, 11.277, 1.393], [6.3, 1.503, 5.494], [1.498, 4.691, 4.251], [5.761, 9.791, 0.604], [1.192, 8.24, 8.721], [6.369, 2.73, 7.698], [4.301, 4.481, 3.179], [9.708, 3.756, 3.871], [10.979, 4.453, 1.481], [6.879, 4.62, 5.312]], "O": [[2.006, 6.285, 3.782], [2.356, 1.614, 1.233], [1.3, 3.979, 1.089], [4.143, 3.51, 1.517], [6.694, 8.89, 7.858], [2.756, 2.023, 7.69], [5.375, 4.531, 4.476], [2.271, 7.559, 1.349], [1.904, 8.804, 7.243], [7.764, 5.626, 6.373], [8.203, 8.808, 2.606], [9.114, 9.658, 10.904], [6.988, 1.404, 8.747], [6.03, 8.236, 1.325], [9.297, 3.896, 2.038], [0.517, 1.772, 6.636], [2.264, 8.855, 10.217], [9.361, 1.822, 7.62], [5.536, 2.218, 11.006], [1.611, 10.164, 1.124], [10.32, 5.095, 0.025], [11.017, 8.995, 9.179], [6.872, 10.968, 10.864], [7.652, 6.227, 2.091], [4.283, 8.302, 5.87], [7.405, 0.428, 6.26], [5.447, 10.068, 4.441], [9.092, 0.887, 10.038], [2.655, 3.636, 3.294], [4.346, 0.231, 9.088], [9.227, 7.258, 10.365], [9.073, 7.766, 7.68], [5.629, 1.358, 3.951], [10.029, 0.081, 5.816], [5.122, 1.624, 6.927], [5.351, 4.883, 10.924], [3.515, 10.806, 6.734], [6.655, 3.777, 1.635], [5.407, 8.987, 10.271], [4.165, 8.816, 8.349], [1.043, 6.515, 8.686], [8.339, 9.361, 5.798], [7.813, 5.118, 10.155], [11.234, 4.485, 3.37], [4.151, 10.637, 0.229], [6.967, 3.027, 6.094], [3.674, 8.356, 3.376], [8.036, 4.417, 3.939], [3.7, 11.235, 2.884], [0.008, 8.221, 0.311], [5.957, 4.123, 8.523], [8.655, 10.469, 8.187], [6.176, 7.587, 3.915], [9.92, 5.322, 8.696], [9.854, 2.643, 5.116], [5.857, 6.672, 9.048], [8.79, 0.243, 1.325], [10.838, 5.683, 6.516], [8.275, 0.069, 3.918], [0.908, 3.922, 8.163], [1.851, 3.903, 5.768], [4.141, 5.974, 2.351], [6.226, 10.798, 2.085]], "Si": [[6.272, 5.221, 9.634], [8.55, 11.129, 11.126], [1.533, 8.711, 0.499], [7.02, 7.72, 2.479], [2.49, 3.109, 1.708], [1.551, 2.947, 7.021], [10.272, 1.609, 6.263], [5.209, 11.238, 3.326], [0.191, 5.367, 7.983], [8.522, 10.917, 5.403], [5.665, 8.235, 8.862], [10.185, 8.554, 10.469], [5.46, 3.565, 0.539], [3.402, 9.172, 6.898], [3.85, 0.844, 7.58], [7.827, 4.649, 2.307], [2.989, 7.026, 2.719], [8.25, 9.081, 7.394], [4.927, 8.53, 4.378], [9.343, 5.673, 10.218], [8.545, 0.754, 8.507]]}}, "run_times": ["melt and quench on the learned potential PET-MAD-S 1.6 (with VASP's single points, to correct its pressure), 6 runs (98 atoms): 2,719 to 3,607 s each on 4 vCPUs (Intel Xeon).", "r²SCAN+rVV10 relaxation in VASP, 6 runs (98 atoms): 172 to 397 s each on 16 vCPUs (AMD EPYC, Intel Xeon).", "r²SCAN response to a field in VASP, 4 runs (98 atoms): 1,221 to 1,732 s each on 16 vCPUs (AMD EPYC).", "r²SCAN+rVV10 force constants in VASP, 4 runs (98 atoms): 395 to 569 s each on 16 vCPUs (AMD EPYC, Intel Xeon).", "r²SCAN+rVV10 elastic constants in VASP, 6 runs (98 atoms): 584 to 1,011 s each on 16 vCPUs (AMD EPYC, Intel Xeon).", "HSE06 levels in VASP, 4 runs (98 atoms): 61 to 290 s each on 16 vCPUs (AMD EPYC, Intel Xeon).", "r²SCAN optical spectrum in VASP, 4 runs (98 atoms): 350 to 1,149 s each on 16 vCPUs (AMD EPYC, Intel Xeon).", "r²SCAN response to a field in VASP (again, by damped steps, as the Born charges had missed their sum rule) (98 atoms): 1,344 s on 16 vCPUs (AMD EPYC)."]}